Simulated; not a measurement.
{"formula": "K8Au2OSe", "space_group": "Cmmm", "property": "electric field gradients and quadrupole couplings", "method": {"name": "r²SCAN", "program": "dft", "known_error": "These runs use's own PAW data, which differ from the ground state's."}, "notes": ["The gradients are for atoms at rest. Vzz is the tensor's principal value of largest size. A coupling is the size of eQVzz/h, for the isotope's tabulated quadrupole moment Q (Stone, IAEA, INDC(NDS)-0833, 2021). A site's number counts its element's sites in the structure's order.", "Spin–orbit coupling is left out, which can move the gradients at and beside Au. In our tests it moved some heavy elements' by next to nothing, and Bi's in Bi₂Se₃ by over half."], "caution": "Some of these results are doubtful; see the notes after them.", "structure": {"cell": {"a": 10.413, "b": 10.951, "c": 8.73}, "sites": [["K", "4i", 0, 0.2674, 0], ["K", "4j", 0, 0.1975, 0.5], ["K", "8o", 0.3187, 0, 0.2097], ["Au", "4k", 0, 0, 0.166], ["O", "2b", 0.5, 0, 0], ["Se", "2c", 0.5, 0, 0.5]], "relaxed_in": "r²SCAN", "starting_structure": "a calculated one from the Alexandria database"}, "values": {"sites": {"K1": {"Vzz_1e21_V_per_m2": -6.54, "asymmetry": 0.0, "isotope": "39K", "quadrupole_coupling_size_MHz": 9.53, "highest_NQR_line_MHz": 4.77}, "K2": {"Vzz_1e21_V_per_m2": 2.38, "asymmetry": 0.96, "isotope": "39K", "quadrupole_coupling_size_MHz": 3.46, "highest_NQR_line_MHz": 1.98}, "K3": {"Vzz_1e21_V_per_m2": 4.13, "asymmetry": 0.44, "isotope": "39K", "quadrupole_coupling_size_MHz": 6.02, "highest_NQR_line_MHz": 3.11}, "Au": {"Vzz_1e21_V_per_m2": -8.25, "asymmetry": 0.51, "Vzz_axis": "along c (towards a neighbouring Au)", "isotope": "197Au", "quadrupole_coupling_size_MHz": 109, "highest_NQR_line_MHz": 56.9}, "O": {"Vzz_1e21_V_per_m2": 0.93, "asymmetry": 0.11, "isotope": "17O", "quadrupole_coupling_size_MHz": 0.578, "highest_NQR_line_MHz": 0.173}, "Se": {"Vzz_1e21_V_per_m2": -7.47, "asymmetry": 0.51}}}, "ground_state": {"method": "r²SCAN", "program": "dft", "energy_above_hull_meV_per_atom": 80, "magnetic_order": "none"}, "notes_on_the_results": {"notes": ["By Löwdin's projections in the DFT code, Au's d orbitals hold 9.93 electrons, and dxy + dx²−y² − (dxz + dyz)/2 − dz² is +0.02, with z along the axis of Vzz. These counts move charge from anions to cations, so they compare only between sites with like neighbours, and to about 0.03 electron. A positive imbalance makes Vzz more positive, but uneven p orbitals, which aren't counted, often outweigh it.", "The gradient at Au is less sure than the known error says. Those of linear gold(I) were 11 to 38% too small, and those of square-planar gold(III) up to 1.9 mm/s off, most of all where the measured one is near zero.", "At K1, K2, K3, O and Se, a coarser mesh of k-points may change the gradient by up to a quarter, or by 0.04 × 10²¹ V/m² where it is small.", "Where the asymmetry is near 1, Vzz's sign and axis say little.", "The remaining notes are on the crystal's structure and ground state.", "The crystal's relaxation began in space group P2/m with 12 atoms in the primitive cell, and ended within 0.03 Å of the higher symmetry of space group Cmmm."]}, "run_times": {"this_property": ["r²SCAN single point with electric field gradients (12 atoms, 360 k-points): 95 s on 4 vCPUs (Intel Xeon).", "r²SCAN single point with electric field gradients on a coarser k-mesh as a check (12 atoms, 200 k-points): 65 s on 4 vCPUs (Intel Xeon).", "r²SCAN single point (12 atoms, 200 k-points): 55 s on 16 vCPUs (Intel Xeon).", "Together these used 25 vCPU-minutes."]}}